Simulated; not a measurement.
{"formula": "Hf10NbAlSb4", "space_group": "I422", "property": "plasma frequency and Fermi velocity", "method": {"name": "r²SCAN", "program": "The DFT code and BoltzTraP2 26.3.1", "known_error": "In our tests on 28 metals, its plasma frequencies missed the measured ones by 13% in the median and were mostly too high, most of all in the magnets Fe and FeSn, at 1.7 and 2.6 times the measured."}, "notes": ["BoltzTraP2 interpolated the bands from 78 irreducible k-points. The sums over the Fermi surface are at 300 K, without spin–orbit coupling. The plasma frequency is Drude's, unscreened. All electrons are taken to have one mean free path λ, which isn't calculated. Correlations that make electrons heavier are left out."], "values": {"plasma_frequency_eV": 2.46, "rms_fermi_velocity_1e5_m_per_s": 2.57, "resistivity_times_mean_free_path_1e-16_ohm_m2": 21.9, "lowest_plasma_frequency_eV": 1.92, "highest_plasma_frequency_eV": 3.28, "resistivity_times_mean_free_path_along_best_axis_1e-16_ohm_m2": 13.5, "resistivity_times_mean_free_path_along_worst_axis_1e-16_ohm_m2": 31.8}, "structure": {"cell": {"a": 11.037, "c": 5.581}, "sites": [["Hf", "4c", 0, 0.5, 0], ["Hf", "16k", 0.0759, 0.2149, 0.244], ["Nb", "2a", 0, 0, 0], ["Al", "2b", 0, 0, 0.5], ["Sb", "8j", 0.1634, 0.6634, 0.25]], "relaxed_in": "r²SCAN", "starting_structure": "a calculated one, made by putting other elements into a structure from the Materials Project or the Crystallography Open Database and relaxing it with the learned potential PET-OMat"}, "ground_state": {"method": "r²SCAN", "program": "dft", "energy_above_hull_meV_per_atom": 50, "magnetic_order": "none"}, "notes_on_the_results": {"notes": ["The plasma frequency is 1.92 eV in the ab plane and 3.28 along c, with a root mean square of 2.46. On their own k-mesh, these sums have 0.74 states per eV and atom at the Fermi level.", "The resistivity times λ is 31.8 × 10⁻¹⁶ Ω m² in the ab plane and 13.5 along c, with a harmonic mean of 21.9."]}, "run_times": {"this_property": ["r²SCAN single point with band energies, 3 runs (16 atoms, 160 k-points): from 31 s (bands at 42 k-points) to 2.4 min (bands at 320 k-points) on 16 vCPUs (Intel Xeon), summing to 3.5 min.", "BoltzTraP2, band interpolation and Boltzmann transport, 2 runs (16 atoms, 9 bands): 3 s (42 irreducible k-points) and 4 s (78 irreducible k-points) on 4 vCPUs (AMD EPYC).", "Together these used 56 vCPU-minutes."]}}